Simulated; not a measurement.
{"formula": "AgRuO3", "space_group": "R-3", "property": "Mössbauer parameters", "of": {"nucleus": "99Ru"}, "method": {"name": "r²SCAN", "program": "dft", "known_error": "In our tests its isomer shifts missed 11 measured ones by 0.06 mm/s on average, of a range of 1.9."}, "notes": ["The parameters are for atoms at rest. Velocities are for the γ ray of 89.4 keV. The coupling is eQVzz, for the excited level's tabulated quadrupole moment Q of +231 mb (Stone, IAEA, INDC(NDS)-0833, 2021).", "The hyperfine field rests on the calculated magnetic order, leaves out its orbital and dipolar parts, which can be as large, and isn't given as a value. In our tests on two oxides, with parallel spins, it was 0.9 and 2.9 times the measured one.", "The isomer shift is against Ru metal, from the density at the nucleus by a straight line that is fitted to the measured shifts of 11 sites. Four of those are complex ions, which we calculated in salts of our own choice. We haven't compared this nucleus's calculated couplings with measured ones.", "The gradients are those of the magnetic state, whose order, uneven filling of the orbitals or slight distortion can give a site a gradient or an asymmetry that the structure's symmetry forbids.", "The gradient at Ru depends on how its open d shell is filled, which spin–orbit coupling, left out here, can change. In our tests on four salts of Fe with nearly degenerate d orbitals, the splittings were mostly 1.6 to 3 times too large.", "The remaining notes are on the crystal's structure and ground state.", "r²SCAN can choose the wrong magnetic order, or give one to a crystal that really has none."], "caution": "The crystal's structure or ground state is in some doubt; see the notes after the results.", "values": {"sites": {"Ru": {"isomer_shift_mm_per_s": -0.04, "quadrupole_coupling_mm_per_s": 0.46, "Vzz_1e21_V_per_m2": 5.96, "asymmetry": 0, "Vzz_axis": "along c", "contact_hyperfine_field_T": null}}}, "structure": {"cell": {"a": 5.244, "c": 15.988}, "sites": [["Ag", "6c", 0, 0, 0.1382], ["Ru", "6c", 0, 0, 0.3377], ["O", "18f", 0.0065, 0.3843, 0.9334]], "relaxed_in": "r²SCAN", "starting_structure": "a calculated one from the Open Quantum Materials Database"}, "ground_state": {"method": "r²SCAN", "program": "dft", "energy_above_hull_meV_per_atom": 0, "magnetic_order": "antiferromagnetic"}, "notes_on_the_results": {"notes": ["At Ru the calculation gives a contact hyperfine field of size 50.9 T.", "By Löwdin's projections, Ru's d orbitals hold 6.03 electrons, and dxy + dx²−y² − (dxz + dyz)/2 − dz² is +0.10, with z along the axis of Vzz. These counts move charge from anions to cations, so they compare only between sites with like neighbours, and to about 0.03 electron. A positive imbalance makes Vzz more positive, but uneven p orbitals, which aren't counted, often outweigh it.", "The remaining notes are on the crystal's structure and ground state.", "Without a U, the gap in r²SCAN of a compound with moments on an open d shell can be several times too narrow.", "The ground state leaves out spin–orbit coupling, which is strong on Ru, and can change or remove the moments, and with them the order and any gap."]}, "run_times": {"this_property": ["r²SCAN single point with electric field gradients (10 atoms, 320 k-points, spin-polarised): 40 s on 4 vCPUs (AMD EPYC).", "r²SCAN single point (10 atoms, 320 k-points, spin-polarised): 54 s on 4 vCPUs (AMD EPYC).", "Together these used 6.3 vCPU-minutes."]}}